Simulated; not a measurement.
{"formula": "Mg6ZrO8", "space_group": "Fm-3m", "property": "point defect", "of": {"defect": "O vacancy", "site": ["O", "24e", 0.2404, 0, 0]}, "method": {"name": "r²SCAN supercell at one k-point, searched from several starting structures in PBEsol, corrected for its size, and set against HSE06's band edges", "program": "VASP 6.6.1, with our DFT code for the band edges and the permittivity, and pydefect 0.10.1 for the correction", "known_error": "Seven anion vacancies' levels were 0.6 eV from measured ones on average; formation energies were 0.5 eV off for Schottky and Frenkel pairs, nearly all in halides, and a like calculation of neutral oxygen vacancies was 0.8 eV off."}, "notes": ["The remaining notes are on the crystal's structure and ground state.", "The gap in r²SCAN is typically 20 to 30% too narrow, by our tests."], "caution": "Some of these results are doubtful; see the notes after them.", "structure": {"cell": {"a": 8.577}, "sites": [["Mg", "24d", 0, 0.25, 0.25], ["Zr", "4a", 0, 0, 0], ["O", "8c", 0.25, 0.25, 0.25], ["O", "24e", 0.2404, 0, 0]], "relaxed_in": "r²SCAN", "starting_structure": "a guess, made by putting other elements into a structure that a learned potential had relaxed, and scaling its cell"}, "values": {"host_band_gap_eV": 6.21, "stable_charges": [2, 1, 0, -1], "transition_levels": [{"charges": "+2/+1", "above_valence_band_eV": 2.9, "below_conduction_band_eV": 3.31}, {"charges": "+1/0", "above_valence_band_eV": 4.09, "below_conduction_band_eV": 2.13}, {"charges": "0/-1", "above_valence_band_eV": 5.78, "below_conduction_band_eV": 0.43}], "formation_energy_with_fermi_level_at_valence_band_top_eV": {"+2": -5.35, "+1": -2.46, "0": 1.63, "-1": 7.41, "-2": 13.7}, "formation_energy_with_fermi_level_in_mid_gap_eV": 0.65, "growth_for_these_energies": {"favours_the_defect": "most", "chemical_potentials_from_elements_at_0_K_eV": {"O": -5.42}, "in_equilibrium_with": ["the phases into which the crystal would decompose, in its place", "solid ZrO₂ from the Materials Project", "solid ZrO (structure by analogy)"]}, "opposite_growth": {"chemical_potentials_from_elements_at_0_K_eV": {"O": -1.1}, "in_equilibrium_with": ["the phases into which the crystal would decompose, in its place", "O₂ gas at 1000 K and 1 bar"], "adds_to_formation_energy_eV": 4.32}, "unpaired_electrons": {"+2": 0, "+1": 1, "0": 0, "-1": 1}, "capture_of_a_carrier": {"charge_before": 2, "captures": "electron", "zero_phonon_line_eV": 3.31, "relaxation_energy_eV": 1.31, "mean_phonon_energy_meV": 61, "huang_rhys_factor": 21.3, "classical_barrier_to_nonradiative_capture_eV": 0.77, "emission_peak_if_radiative_eV": 2.01, "emission_width_at_300_K_eV": 0.73}}, "ground_state": {"method": "r²SCAN", "program": "our DFT code", "energy_above_hull_meV_per_atom": 139, "magnetic_order": "none"}, "notes_on_the_results": {"notes": ["The perfect crystal gains by a distortion that a defect or a carrier set off in another calculation, so it is probably unstable at 0 K, and these numbers are for the undistorted form.", "Charges from +2 to −2 were calculated, in a supercell of 90 atoms whose images lie 10.5 Å apart. There, at one mean-value k-point, away from Γ, VASP relaxed 13 defect structures with PBEsol, and then, with r²SCAN, the best at each charge that the defect held. A relaxation stops, often at its first step in the second functional, once it is predicted to gain under 4 meV more in the first or 8 meV in the second, and that gain is counted. One that runs out of steps may have up to 50 meV left. The size correction (after Kumagai and Oba) uses a static permittivity of 12.2. Of two sites it is on the one that is lowest at a charge of +2, by 0.94 eV in PBEsol. Its other charges were started only there, and on another site its levels may differ.", "Aligned by the mean electrostatic potential, HSE06's valence-band top lies 0.87 eV below r²SCAN's, and its conduction-band bottom 0.06 eV above r²SCAN's, whose gap is 5.28 eV with the supercell's settings. Unless it is said below, a deep level stays put while those edges move, so its depth changes by that edge's shift.", "At a charge of +2, its nearest Zr (at first 2.06 Å away) moves about 0.15 Å outwards, and its 4 nearest Mg (at first 2.15 Å away) move about 0.25 Å outwards. At a charge of +1, with one unpaired electron and 37% of the atoms' spin on one Zr and one O, its nearest Zr (at first 2.06 Å away) moves about 0.05 Å outwards, and its 4 nearest Mg (at first 2.15 Å away) move about 0.15 Å outwards. At a charge of 0, its nearest Zr (at first 2.06 Å away) moves by under 0.05 Å on average, and its 4 nearest Mg (at first 2.15 Å away) move about 0.05 Å outwards. At a charge of −1, with one unpaired electron and 71% of the atoms' spin on one Zr, its nearest Zr (at first 2.06 Å away) moves about 0.15 Å inwards, and its 4 nearest Mg (at first 2.15 Å away) move about 0.05 Å outwards.", "These energies put the crystal 139 meV per atom above its competing phases of other formulas, so it is taken as level with them, which narrows the chemical potentials' range or fixes them.", "At a charge of +2 the defect can capture an electron from the conduction-band bottom, which frees 3.31 eV. The atoms then move, by 1.9 amu^½ Å in mass-weighted distance, and give 1.31 eV to phonons, so the emission peaks at 2.01 eV. Of that relaxation, 0.48 eV is the correction for the cell's size, mostly for the ions' polarisation beyond it. The motion and its forces are only those within the cell. By the forces that set off that motion, the phonons' mean energy is 61 meV, and so the Huang–Rhys factor is 21. That makes the band 0.67 eV wide at half its height in the cold, and 0.73 eV at 300 K. The two states' parabolas cross 0.77 eV up, which is the classical barrier to capture without light. Any error in HSE06's gap passes into these energies. Stiff modes rule the phonons' mean energy, so the Huang–Rhys factor is a lower bound. The electron is taken from its band's edge, though by this method it first traps itself in this crystal, by 0.56 eV, which would lower the zero-phonon line by as much. In our tests in GaN, this method's emission peaks were 0.15 to 0.9 eV too low.", "O₂ is taken as no richer than at 1000 K and 1 bar, and all else is at 0 K. With the Fermi level less than 2.68 eV above the valence-band top its energy is below zero, so it would form until it had pushed the Fermi level back. No growth is in equilibrium with so unstable a crystal. Its own atoms' chemical potentials are on average 0.14 eV higher than those that are used, and one element's may be many times that, which would shift the formation energies, but not the levels.", "By this method, the last electron at a charge of −1 is bound hardly more deeply, if at all, than one that traps itself in the perfect crystal, which gains 0.56 eV with its self-interaction avoided. So it may belong or pass to the host, and that charge may not be stable. HSE06 often makes so wide a gap too narrow, by a few tenths of an eV or, in the widest, by over 2 eV, so levels may lie further from one edge or both than is given, and one just inside the true gap may be missed. The edges' error also passes into the formation energies of charged states, and of those with a shallow or localised carrier."]}, "run_times": {"this_property": ["Our DFT code, r²SCAN single point (15 atoms, 4×4×4 k-mesh): 4 s on 4 vCPUs (AMD EPYC).", "Our DFT code, HSE06 single point with band energies (15 atoms, 3×3×3 k-mesh, bands at 1 k-point): 13 s on 16 vCPUs (AMD EPYC).", "Our DFT code, r²SCAN single point with band energies (15 atoms, 5×5×5 k-mesh, bands at 4 k-points): 6 s on 4 vCPUs (AMD EPYC).", "Our DFT code, r²SCAN DFPT Γ-point phonons, permittivity and Born charges with their ground state (15 atoms, 4×4×4 k-mesh, further k-points of its own for the field's response): 17 s on 16 vCPUs (AMD EPYC).", "pydefect, finite-size charge corrections, 17 runs: 2 to 3 s each on 4 vCPUs, summing to 40 s.", "Its runs, timed or not, include those on the perfect crystal, and any on an element, but not those behind its hull of competing phases."]}}